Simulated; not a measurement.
{"formula": "K2AgYCl6", "space_group": "P2_1/c", "property": "relaxed structure and formation energy", "method": {"name": "r²SCAN+rVV10", "program": "dft"}, "notes": ["A learned potential took the relaxation's first steps, and DFT finished it. No distortion of lower symmetry was looked for, except any that an order of spins or orbitals brings, so the crystal may be unstable against one.", "The hull is built from a list of measured and predicted phases of these elements, in the same method. Most of those were relaxed by a learned potential and then loosely by DFT, which in a few left the potential's cell as it was.", "In our tests the cohesive energies of 22 transition metals missed by 0.4 eV per atom on average, and a compound carries its elements' errors in proportion.", "A label such as Cl1 counts that element's sites, in the structure's order.", "The formation energy is relative to bcc K, fcc Ag, hcp Y (ferromagnetic in r²SCAN+rVV10, unlike the real metal; the moments lower that metal by about 40 meV per Y atom) and Cl₂ molecules.", "r²SCAN+rVV10 puts Cu's and Ag's filled d levels too high, so such a compound's gap is typically 1 to 2 eV too narrow, and can close."], "structure": {"cell": {"a": 7.039, "b": 7.545, "c": 12.23, "beta": 123.69}, "sites": [["K", "4e", 0.2179, 0.0816, 0.7485], ["Ag", "2a", 0, 0, 0], ["Y", "2d", 0.5, 0, 0.5], ["Cl", "4e", 0.1438, 0.187, 0.45], ["Cl", "4e", 0.2677, 0.703, 0.4492], ["Cl", "4e", 0.357, 0.0255, 0.2515]], "relaxed_in": "r²SCAN+rVV10", "before_relaxation": {"source": "a calculated one from the Alexandria database", "space_group": "P2_1/c", "cell": {"a": 7.32, "b": 7.692, "c": 12.551, "beta": 124.99}, "sites": [["K", "4e", 0.2268, 0.0721, 0.749], ["Ag", "2a", 0, 0, 0], ["Y", "2d", 0.5, 0, 0.5], ["Cl", "4e", 0.1565, 0.1896, 0.4503], ["Cl", "4e", 0.2634, 0.7115, 0.4493], ["Cl", "4e", 0.3515, 0.0273, 0.2514]]}}, "values": {"formation_energy_eV_per_atom": -2.169, "energy_above_hull_meV_per_atom": 23, "cohesive_energy_eV_per_atom": 3.89, "band_gap_eV": 4.1, "gap_is_direct": false, "least_direct_gap_eV": 4.29, "density_g_per_cm3": 3.0, "volume_Å3_per_atom": 27.02, "magnetic_order": "none", "dimensions_of_bonding": 3, "is_polar": false, "nearest_neighbours_Å": {"Y–Cl": 2.63, "Ag–Cl": 2.69, "K–Cl": 3.1}, "neighbours": {"K": "8 Cl at 3.10 to 3.57 Å [1 more Cl at 4.13 Å]", "Ag": "6 Cl (2 at 2.69, 2 at 2.75 and 2 at 2.77 Å) [AgCl₆ octahedron]", "Y": "6 Cl (2 at 2.63 and 4 at 2.64 Å) [YCl₆ octahedron]", "Cl1": "1 Y at 2.64 Å, 1 Ag at 2.77 Å and 3 K (1 at 3.10, 1 at 3.29 and 1 at 3.48 Å)", "Cl2": "1 Y at 2.64 Å, 1 Ag at 2.75 Å and 3 K (1 at 3.13, 1 at 3.32 and 1 at 3.57 Å)", "Cl3": "1 Y at 2.63 Å, 1 Ag at 2.69 Å and 2 K at 3.10 and 3.12 Å"}, "lowest_mixture_of_other_formulas": [{"formula": "K2YCl5", "space_group": "Pnma", "share_of_atoms": 0.8, "formation_energy_eV_per_atom": -2.572, "structure_is_from": "the Materials Project"}, {"formula": "AgCl", "space_group": "Fm-3m", "share_of_atoms": 0.2, "formation_energy_eV_per_atom": -0.673, "structure_is_from": "the Materials Project"}], "energy_above_that_mixture_meV_per_atom": 23}, "notes_on_the_results": {"notes": ["Through its 6 Cl, Ag shares corners with 6 Y. Through its 6 Cl, Y shares corners with 6 Ag. That count leaves out K.", "Another structure of this formula, one from the Materials Project in space group Fm-3m, lies 57 meV per atom above the crystal.", "No moments survive from a start with parallel spins.", "The band gap is indirect, from the zone-boundary point k = (0, 0.5, 0.5) to the zone-boundary point k = (0.5, 0.5, −0.5). The least direct gap lies at Γ. Here k is in the reciprocal axes of the conventional cell."], "on_the_method": {"known_error": "On compounds with a large volume per atom in our tests, it missed measured formation enthalpies by 0.06 eV per atom and volumes by 1.7% on average. Its competing phases and elements may have used any of our builds. Put on one zero, their energies agreed within 0.13 meV per atom in nine of ten, but about one magnetic run in fifty ended in another state."}}, "run_times": {"relaxation_and_ground_state": ["The learned potential PET-MAD, first guess at the structure, which DFT may not use (20 atoms): 14 s on 4 vCPUs (AMD EPYC).", "r²SCAN+rVV10 single point, 2 runs (20 atoms): 8 s (24 k-points, spin-polarised) and 22 s (72 k-points) on 16 vCPUs.", "r²SCAN+rVV10 relaxation (20 atoms, 24 k-points, 5 steps): 10 s on 16 vCPUs (AMD EPYC).", "r²SCAN+rVV10 single point with band energies, 2 runs (20 atoms, 24 k-points): 11 s (bands at 54 k-points) and 11 s (bands at 50 k-points) on 16 vCPUs (AMD EPYC).", "Together these used 17 vCPU-minutes."]}}